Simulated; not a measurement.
{"formula": "AlNb3(PO4)6", "space_group": "R3", "property": "band gap", "method": {"name": "HSE06, without phonons or spin–orbit coupling, but for the values that name the coupling", "program": "dft"}, "notes": ["Coordinates of k are in the reciprocal axes of the conventional cell."], "values": {"band_gap_eV": 4.5, "gap_type": "indirect", "valence_top_at": "Γ", "conduction_bottom_at": "zone-boundary point k = (0, 0, 1.5)", "least_direct_gap_eV": 4.54, "least_direct_gap_at": "zone-boundary point k = (0, 0, 1.5)", "band_gap_with_spin_orbit_eV": 4.49}, "structure": {"cell": {"a": 8.595, "c": 22.054}, "sites": [["Al", "3a", 0, 0, 0.0007], ["Nb", "3a", 0, 0, 0.2183], ["Nb", "3a", 0, 0, 0.4995], ["Nb", "3a", 0, 0, 0.7163], ["P", "9b", 0.0046, 0.728, 0.1048], ["P", "9b", 0.015, 0.2958, 0.6089], ["O", "9b", 0.0182, 0.1979, 0.2658], ["O", "9b", 0.0413, 0.8443, 0.0506], ["O", "9b", 0.0322, 0.2003, 0.5522], ["O", "9b", 0.036, 0.8299, 0.764], ["O", "9b", 0.1645, 0.697, 0.116], ["O", "9b", 0.1664, 0.4679, 0.3297], ["O", "9b", 0.164, 0.6919, 0.8302], ["O", "9b", 0.1802, 0.4722, 0.6181]], "relaxed_in": "r²SCAN", "starting_structure": "a calculated one from the Materials Project"}, "ground_state": {"method": "r²SCAN", "program": "dft", "energy_above_hull_meV_per_atom": 0, "band_gap_eV": 3.4, "magnetic_order": "none"}, "notes_on_the_results": {"notes": ["The gap with spin–orbit coupling is HSE06's, less the 0.01 eV that the coupling takes from the gap in r²SCAN on this structure."], "on_the_method": {"known_error": "In our tests on 35 oxides of early transition metals to which it gave over 4 eV, HSE06's gap was always wider than the measured one, mostly an edge of absorption, by 1.0 eV on average."}}, "run_times": {"this_property": ["HSE06 single point with band energies (34 atoms, 16 k-points, bands at 3 k-points): 63 s on 16 vCPUs (AMD EPYC).", "r²SCAN+SOC single point with band energies (34 atoms, 25 k-points, with a search for the band edges over many further k-points): 2.2 min on 16 vCPUs (AMD EPYC).", "Together these used 51 vCPU-minutes.", "Of these, the runs added for a study of the band edges with spin–orbit coupling (methods run: r²SCAN+SOC) used 35 vCPU-minutes.", "A calculation may also rest on runs that weren't added for it."]}}